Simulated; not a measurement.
{"fragment": "Cu(cyclo[CH2CH2CHCHCH2CHCHCH])(hfac)", "formula": "CuC13H12O2F6", "abbreviations": {"hfac": "hexafluoroacetylacetonate, C5HO2F6"}, "face": "θ-CuAl₂(001)", "about": "Part of a network of reactions for the thermal atomic layer deposition of CuAl2 on itself. The slab was cut from the crystal at rev-vdW-DF2's lattice (a = 6.044, c = 4.870 Å), and is 7.1 Å thick, with its lowest 55% of atoms held and Al outermost. In rev-vdW-DF2 it had the lowest surface energy of 29 endings of 9 low-index faces that aren't polar, each in its smallest cell, at chemical potentials midway between those of the film's equilibria with its two neighbouring solids. In rev-vdW-DF2's tests of this slab with Cl, CO and an adatom, a finer k-mesh than the energies' moved an energy of adsorption by up to 0.07 eV (5.8%), a wider cell (where the site was the same) by 0.02 eV (1.8%), and more held layers by 0.10 eV (8.0%), where the percentages are of those energies' mean size. The film is taken to be this form of the crystal, though it may grow in another, or be amorphous.", "method": "Plane-wave PAW DFT. rev-vdW-DF2 made the structures and vibrations, from starts that learned potentials proposed, and r²SCAN+rVV10, optB88-vdW and RPBE are single points on those structures. optB88-vdW is close kin to rev-vdW-DF2, so their agreement shows little, and RPBE has no dispersion, so it binds large fragments too weakly. A star marks what is adsorbed. Each fragment is alone in its cell on a clean face, where a film that grows is crowded and rough. Energies are electronic, with no zero-point energy unless they say so. The slab is Al80Cu30, with its lowest 60 atoms held, in a cell of 1.83 nm² by 25 Å, with a dipole correction. Its k-mesh is 2×2 shifted for structures and 3×3 for energies, which are extrapolated from a Gaussian smearing of 0.2 eV. Each energy had a search for lower electronic states. rev-vdW-DF2's also tested for a magnet, and the other methods have spin only where it found one. Free molecules and solids were relaxed in rev-vdW-DF2 too, in cells and meshes of their own, and each method has one cutoff for them and the slab. Atoms count as bonded within 1.22 times the sum of their covalent radii plus 0.1 Å, and hollows of different stacking aren't told apart. Wavenumbers are with the slab held still, so by the reduced mass the stretch of a bond to one of its atoms is too low, by up to about half where that atom is much the lighter.", "search": "The learned potential PET-MAD relaxed 112 starts, which were made by docking it at random sites. It then tried 96 changes to the lowest. Another learned potential relaxed 144 more starts. DFT relaxed 5 of the proposed structures.", "known_errors": ["Against 9 binding energies of H, O and small molecules on Ru, Rh and Ir, derived from measurements, the mean absolute error was 0.33 eV (29% of the mean size) in rev-vdW-DF2, 0.49 (43%) in r²SCAN+rVV10, 0.33 (29%) in optB88-vdW and 0.29 (25%) in RPBE. In rev-vdW-DF2, all of them were too strong. RPBE's error is mostly that of NH₃ and two alkanes, which it binds too weakly or not at all. In rev-vdW-DF2, 7 differences between them of over 0.2 eV (0.61 on average) were 25% off, and 100% had the right sign. So rev-vdW-DF2 missed our pass mark (0.2 eV and 25%, with differences under 50% off and 85% right in sign). Trends between faces are barely tested. No measured case had a halogen, a precursor or a large ligand, or was on Mo or a compound.", "In all 26 whole reactions that were checked against tabulated enthalpies (of metal halides, carbonyls and RuO₄), all four methods put the way from the gaseous precursor to the film too far uphill, by a mean 1.6 to 1.9 eV a molecule (47% to 57% of the mean size). Their spread doesn't show this error, and how it's shared among the steps is unknown.", "A random 75 early fragments were searched again, about three times as hard and from another seed. In rev-vdW-DF2 that found a state over 0.1 eV lower (3% of a mean formation energy) in 6 of them, by at most 0.8 eV. The larger ones among them had had about 50 to 65 starts on PET-MAD, where later ones have 112."], "first_starts_that_became_something_else_on_PET-MAD": {"Cu(cyclo[CH2CH2CHCHCH2CHCHCH])* + hfac*": 25, "Cu(cyclo[CH2CH2CHCHCH2CHCHCH])* + CF2C(O)CHC(CF3)O* + F*": 7, "Cu(cyclo[CH2CH2CHCHCH2CHCHCH])(CF2C(O)CHC(CF3)O)* + F*": 4, "Cu(cyclo[CH2CH2CHCHCH2CHCHCH])(CF2C(O)CHC(CF)O)* + 3 F*": 1, "others": 3}, "formation_energy_eV": {"reaction": "Cu(solid) + 13 CH4(g) + 2 H2O(g) + 6 HF(g) → Cu(cyclo[CH2CH2CHCHCH2CHCHCH])(hfac)* + 25 H2(g)", "rev-vdW-DF2": 14.85, "r²SCAN+rVV10": 16.53, "optB88-vdW": 14.15, "RPBE": 20.1, "range": "5.95 eV, 36% of their mean size (2.38 eV without RPBE)", "signs": "agree"}, "in_rev-vdW-DF2": {"bonded": "Cu to 2 Al; C to 1 Al (×2); O to 1 Al (×2)", "bonds_to_the_slab_Å": {"Cu1–Al(s)": [2.46, 2.52], "C4–Al(s)": [2.1], "O21–Al(s)": [1.8], "C22–Al(s)": [2.16], "O26–Al(s)": [1.84]}, "own_bonds_Å": {"Cu1–C2": 2.21, "C2–C4": 1.48, "C4–C6": 1.54, "Cu1–C9": 2.33, "C6–C9": 1.51, "Cu1–C11": 2.29, "C9–C11": 1.37, "C11–C13": 1.5, "C13–C16": 1.54, "Cu1–C19": 2.24, "C2–C19": 1.38, "C16–C19": 1.51, "O21–C22": 1.42, "C22–C23": 1.49, "C23–C25": 1.35, "Cu1–O26": 2.16, "C25–O26": 1.36, "C25–C27": 1.51, "C27–F28": 1.37, "C27–F29": 1.35, "C27–F30": 1.37, "C22–C31": 1.53, "C31–F32": 1.36, "C31–F33": 1.36, "C31–F34": 1.38}, "bader_charge_e": -3.19, "bader_charges_e": {"Cu1": -0.14, "C2": -0.11, "C4": -0.52, "C6": 0.05, "C9": -0.1, "C11": -0.1, "C13": 0.05, "C16": 0.06, "C19": -0.1, "O21": -1.3, "C22": 0.08, "C23": -0.03, "C25": 0.55, "O26": -1.33, "C27": 1.69, "F28": -0.63, "F29": -0.63, "F30": -0.64, "C31": 1.65, "F32": -0.62, "F33": -0.65, "F34": -0.67}, "work_function_eV": {"clean": 4.06, "with_it": 4.06}, "largest_move_of_a_slab_atom_Å": 0.6, "poses_and_their_eV_above_it_on_the_structures_mesh": [["Cu to 2 Al; C to 1 Al (×2); O to 1 Al (×2)", 0.0], ["Cu to 3 Al; C to 1 Al (×2); O to 2 Al; O to 1 Al", 0.12], ["Cu to 4 Al and 1 Cu; C to 1 Al (×2); O to 1 Al (×2); F to 1 Al", 0.14], ["Cu to 2 Al; C to 1 Al (×2); O to 1 Al (×2)", 0.14]], "structure_Å": "Cu1 0.00 0.00 2.03; C2 1.96 0.75 2.72; H3 2.23 1.60 2.07; C4 2.73 -0.48 2.47; H5 3.81 -0.31 2.68; C6 2.23 -1.74 3.20; H7 2.80 -2.62 2.83; H8 2.43 -1.69 4.28; C9 0.77 -2.00 2.94; H10 0.56 -2.73 2.14; C11 -0.31 -1.58 3.66; H12 -1.29 -1.99 3.35; C13 -0.31 -0.77 4.92; H14 -0.22 -1.46 5.79; H15 -1.29 -0.29 5.02; C16 0.80 0.30 4.99; H17 1.74 -0.14 5.33; H18 0.51 1.03 5.77; C19 1.03 1.06 3.70; H20 0.61 2.07 3.66; O21 -3.03 -2.53 2.05; C22 -4.16 -1.71 2.27; C23 -3.96 -0.47 3.07; H24 -4.71 -0.29 3.84; C25 -3.05 0.52 2.95; O26 -2.07 0.63 2.02; C27 -3.12 1.75 3.83; F28 -1.93 2.03 4.43; F29 -4.05 1.66 4.82; F30 -3.44 2.87 3.10; C31 -5.20 -2.53 3.02; F32 -4.84 -2.82 4.30; F33 -6.41 -1.89 3.10; F34 -5.45 -3.76 2.44; Al(s) -0.25 -1.27 -0.07; Al(s) 0.61 1.30 -0.04; Al(s) 2.86 -0.82 0.39; Al(s) -2.62 -3.28 0.47; Al(s) -4.74 -1.16 0.27; Al(s) -2.46 0.92 0.24"}, "doubts": ["Some of these results are doubtful; see the notes after them."], "notes_on_the_results": {"doubts": ["It has a pose 0.33 eV lower in rev-vdW-DF2 that counts as broken, though its Cu–O distance is only 2.41 Å, so its energy depends on where a bond is taken to end.", "In DFT 1 of its 5 starts didn't stay whole, and the lowest of those became Cu(cyclo[CH2CH2CHCHCH2CHCHCH])* + hfac*, so this minimum may be a high and short-lived one, whose energy is no guide to how strongly the face binds it."]}, "run_times": ["a search for a fragment's poses with the learned potential PET-MAD (144 atoms): 2,258 s on 16 vCPUs (Intel Xeon).", "relaxations with a learned potential, and not DFT (144 atoms): 45 s on one shared H100.", "rev-vdW-DF2 relaxation of a slab, 6 runs (110 to 144 atoms): 31 to 608 s each on 16 vCPUs (AMD EPYC, Intel Xeon).", "rev-vdW-DF2 single point on a slab, with a search for lower electronic states, 3 runs (110 to 144 atoms): 31 to 241 s each on 16 vCPUs (AMD EPYC).", "r²SCAN+rVV10 single point on a slab, with a search for lower electronic states, 2 runs (110 to 144 atoms): 165 to 281 s each on 16 vCPUs (AMD EPYC).", "optB88-vdW single point on a slab, with a search for lower electronic states, 2 runs (110 to 144 atoms): 66 to 86 s each on 16 vCPUs (AMD EPYC).", "RPBE single point on a slab, with a search for lower electronic states, 2 runs (110 to 144 atoms): 41 to 93 s each on 16 vCPUs (AMD EPYC).", "rev-vdW-DF2 force constants of an adsorbate by finite differences in the DFT code, 6 runs (144 atoms): 723 to 2,442 s each on 16 vCPUs (AMD EPYC, Intel Xeon)."]}